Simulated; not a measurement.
{"formula": "Pb5Ge3O11", "space_group": "P3", "property": "relaxed structure and ground state", "method": {"name": "r²SCAN0", "program": "dft", "in_general": "The crystal is relaxed with density functional theory in a plane-wave PAW code, using r²SCAN0, a hybrid of r²SCAN with a quarter of exact exchange, with spin. DFT starts from a learned potential's guess (PET-MAD or PET-OMat) where that lies near the starting structure, and from the starting structure too where the guess goes far. A few collinear magnetic orders are tried wherever a moment survives, and the relaxation keeps the starting symmetry unless such an order lowers it. All this is at 0 K, for perfectly ordered crystals, without zero-point energy, spin–orbit coupling, a Hubbard U or long-range dispersion forces. Here r²SCAN relaxes each crystal first and searches its magnetic orders. r²SCAN0 then relaxes it again on a coarser k-mesh, and its energy is corrected to the usual mesh by the change that r²SCAN shows between the two. In HSE06, where we tested it, that leaves an error of about 2 meV per atom in an insulator, and up to 20 in a metal. Where both functionals give a crystal no moments and a gap of over 0.15 eV, and r²SCAN shows that the coarser mesh displaces its structure, that is corrected in the same way.", "caveats": ["Spin–orbit coupling, which is left out, may narrow this gap. In our tests on 186 insulators with lead, pooled over methods from PBE and r²SCAN to hybrids and G₀W₀, it took 0.3 eV off the gap in the median, and up to 1.4."]}, "values": {"volume_Å3_per_atom": 17.07, "density_g_per_cm3": 7.32, "formation_energy_eV_per_atom": -1.547, "band_gap_eV": 4.52, "least_direct_gap_eV": 4.58, "magnetic_order": "none"}, "structure": {"cell": {"a": 10.254, "c": 10.688}, "sites": [["Pb", "1a", 0, 0, 0], ["Pb", "1a", 0, 0, 0.3266], ["Pb", "1a", 0, 0, 0.6454], ["Pb", "1b", "1/3", "2/3", 0.3265], ["Pb", "1b", "1/3", "2/3", 0.6718], ["Pb", "1b", "1/3", "2/3", 0.9918], ["Pb", "3d", 0.3996, 0.0579, 0.5099], ["Pb", "3d", 0.4075, 0.0803, 0.1403], ["Pb", "3d", 0.4119, 0.3392, 0.851], ["Ge", "3d", 0.0553, 0.7186, 0.1664], ["Ge", "3d", 0.0555, 0.3295, 0.8314], ["Ge", "3d", 0.0681, 0.7127, 0.4695], ["O", "3d", 0.0246, 0.6298, 0.3165], ["O", "3d", 0.085, 0.8284, 0.8681], ["O", "3d", 0.1543, 0.5265, 0.8325], ["O", "3d", 0.1639, 0.4121, 0.1524], ["O", "3d", 0.1626, 0.167, 0.4884], ["O", "3d", 0.1921, 0.1429, 0.1563], ["O", "3d", 0.1937, 0.4601, 0.4689], ["O", "3d", 0.2868, 0.0288, 0.6881], ["O", "3d", 0.3552, 0.0918, 0.9402], ["O", "3d", 0.4283, 0.4195, 0.059], ["O", "3d", 0.4298, 0.4299, 0.5789]], "relaxed_in": "r²SCAN0", "starting_structure": "a measured one from the Crystallography Open Database", "before_relaxation": {"space_group": "P3", "cell": {"a": 10.229, "c": 10.663}, "sites": [["Pb", "1a", 0, 0, 0], ["Pb", "1a", 0, 0, 0.3237], ["Pb", "1a", 0, 0, 0.6526], ["Pb", "1b", "1/3", "2/3", 0.3255], ["Pb", "1b", "1/3", "2/3", 0.6631], ["Pb", "1b", "1/3", "2/3", 0.9866], ["Pb", "3d", 0.3967, 0.0619, 0.5056], ["Pb", "3d", 0.4098, 0.0801, 0.1395], ["Pb", "3d", 0.4155, 0.3394, 0.8396], ["Ge", "3d", 0.0526, 0.715, 0.1665], ["Ge", "3d", 0.0536, 0.3258, 0.8255], ["Ge", "3d", 0.0627, 0.7098, 0.4707], ["O", "3d", 0.0218, 0.6218, 0.3171], ["O", "3d", 0.0808, 0.8297, 0.8602], ["O", "3d", 0.1507, 0.5223, 0.8276], ["O", "3d", 0.1659, 0.4175, 0.1643], ["O", "3d", 0.1685, 0.1623, 0.491], ["O", "3d", 0.1873, 0.1429, 0.1617], ["O", "3d", 0.1933, 0.4562, 0.4816], ["O", "3d", 0.2938, 0.0454, 0.6898], ["O", "3d", 0.3482, 0.0913, 0.9431], ["O", "3d", 0.425, 0.4213, 0.0585], ["O", "3d", 0.4408, 0.4292, 0.5841]]}}, "measured": ["Measured at 298 K: a = 10.229 Å and c = 10.663 Å (Baikie et al., Acta Crystallographica B, 2010; COD 2104666). The relaxed volume is 0.7% larger. In the measured cell, the relaxed fractional coordinates put every atom within 0.15 Å of its measured place."], "notes_on_the_results": {"notes": ["Relaxed Pb₅Ge₃O₁₁: space group P3, 57 atoms in the primitive cell, 17.07 Å³ per atom, 7.32 g/cm³", "Neighbours: Pb1 has 6 O (3 at 2.44 and 3 at 2.72 Å). Pb2 has 6 O (3 at 2.42 and 3 at 2.54 Å) [distorted PbO₆ trigonal prism]. Pb3, Pb5 and Pb6 have 6 O (3 at 2.38 to 2.40 and 3 at 2.84 to 2.87 Å) [more O from 3.20 Å]. Pb4 has 9 O (3 at 2.41, 3 at 2.96 and 3 at 3.00 Å) [PbO₃ trigonal pyramid]. Pb7 has 3 O (1 at 2.17, 1 at 2.23 and 1 at 2.28 Å) [PbO₃ trigonal pyramid]. Pb8 has 4 O at 2.21 to 2.60 Å [PbO₄, all to one side, with angles of 78 to 162°]. Pb9 has 4 O at 2.18 to 2.71 Å [PbO₄, all to one side, with angles of 75, 86, 92 and 162°; 1 more O at 3.03 Å]. Ge1, Ge2 and Ge3 have 4 O at 1.71 to 1.79 Å [GeO₄ tetrahedron, angles 102 to 115°]. O1 has 2 Ge at 1.79 Å (130° apart) and 1 Pb at 3.00 Å. O2 and O8 have 1 Ge at 1.73 to 1.74 Å and 2 Pb (1 at 2.17 to 2.18 and 1 at 2.72 to 2.84 Å). O3 and O7 have 1 Ge at 1.75 to 1.76 Å and 3 Pb (2 at 2.28 to 2.41 and 1 at 2.71 to 2.87 Å). O4 has 1 Ge at 1.73 Å and 3 Pb (1 at 2.21, 1 at 2.87 and 1 at 2.96 Å). O5 and O10 have 1 Ge at 1.71 to 1.74 Å and 2 Pb at 2.35 to 2.42 Å. O6 has 1 Ge at 1.73 Å and 3 Pb (1 at 2.44, 1 at 2.54 and 1 at 2.60 Å). O9 has 1 Ge at 1.75 Å and 2 Pb at 2.22 and 2.49 Å. O11 has 1 Ge at 1.72 Å and 1 Pb at 2.23 Å (Ge–O–Pb 117°). The shortest Ge–Ge distance is 3.24 Å, Pb–Ge 3.35 Å and Pb–Pb 3.41 Å.", "Formation energy: −1.547 eV per atom, from fcc Pb (space group Fm-3m), Ge (space group Fd-3m) and O₂ molecules.", "Magnetism: no moments.", "r²SCAN had relaxed the crystal to 17.23 Å³ per atom.", "Band gap (r²SCAN0): 4.52 eV, indirect, from A to L. The least direct gap is 4.58 eV, at L. Spin–orbit coupling, which is left out, may narrow this gap. In our tests on 186 insulators with lead, pooled over methods from PBE and r²SCAN to hybrids and G₀W₀, it took 0.3 eV off the gap in the median, and up to 1.4. On this structure r²SCAN's gap is 2.92 eV, and its least direct gap is 2.97 eV."]}, "run_times": {"this_calculation": ["The learned potential PET-MAD, first guess at the structure, which DFT may not use (57 atoms): 19 s on 4 vCPUs (Intel Xeon).", "r²SCAN single point, 3 runs (57 atoms): from 17 s (12 k-points, spin-polarised) to 58 s (4×4×4 k-mesh) on 16 vCPUs, summing to 1.7 min.", "r²SCAN single point (57 atoms, 9 k-points): 24 s on 4 vCPUs (AMD EPYC).", "r²SCAN relaxation (57 atoms, 12 k-points, 7 steps): 45 s on 16 vCPUs (Intel Xeon).", "r²SCAN0 relaxation (57 atoms, 9 k-points, 8 steps): 3.2 min on 32 vCPUs (Intel Xeon).", "r²SCAN single point with band energies, 2 runs (57 atoms, 12 k-points, bands at 14 k-points): 26 to 48 s each on 16 vCPUs.", "r²SCAN0 single point with band energies, 2 runs (57 atoms, 9 k-points): 1.8 min (bands at 1 k-point) and 1.9 min (bands at 2 k-points) on 32 vCPUs.", "Together these used 4.7 vCPU-hours."]}}